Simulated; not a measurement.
{"formula": "Ba2CoB6O12", "space_group": "R-3", "property": "relaxed structure and formation energy", "method": {"name": "r²SCAN+U (U = 2.3 eV on Co)", "program": "dft", "known_error": "On oxides and halides with a U in our tests, it missed measured formation enthalpies by 0.03 eV per atom and volumes by 1% on average. Its competing phases and elements may have used any of our builds. Put on one zero, their energies agreed within 0.13 meV per atom in nine of ten, but about one magnetic run in fifty ended in another state."}, "notes": ["A learned potential took the relaxation's first steps, and DFT finished it. No distortion of lower symmetry was looked for, except any that an order of spins or orbitals brings, so the crystal may be unstable against one.", "The hull is built from a list of measured and predicted phases of these elements, in the same method. Most of those were relaxed by a learned potential and then loosely by DFT, which in a few left the potential's cell as it was.", "The energies of the metals with a U, and of O₂, F₂ and Cl₂, each have a shift that is fitted to measured formation enthalpies.", "A label such as O1 counts that element's sites, in the structure's order.", "The formation energy is relative to bcc Ba, Co's fitted energy, α-rhombohedral B and O₂'s fitted energy.", "Our list of phases has no other structure of this formula, so none was compared.", "In our tests on oxides, the gap in r²SCAN with a U missed measured ones by 0.5 eV on average, and was about as often too wide as too narrow.", "r²SCAN+U can choose the wrong magnetic order, or give one to a crystal that really has none."], "caution": "Some of these results are doubtful; see the notes after them.", "values": {"formation_energy_eV_per_atom": -2.763, "energy_above_hull_meV_per_atom": 6, "band_gap_eV": 3.89, "gap_is_direct": true, "least_direct_gap_eV": 3.89, "density_g_per_cm3": 4.07, "volume_Å3_per_atom": 11.47, "magnetic_order": "ferromagnetic", "kind_of_order_is_decided_in_this_method": false, "net_moment_μB_per_formula_unit": 3.0, "dimensions_of_bonding": 3, "is_polar": false, "nearest_neighbours_Å": {"B–O": 1.32, "Co–O": 2.15, "Ba–O": 2.74}, "neighbours": {"Ba": "9 O (3 at 2.74, 3 at 2.87 and 3 at 2.90 Å) [3 more O at 3.60 Å]", "Co": "6 O at 2.15 Å [CoO₆ octahedron, angles 85 to 95°]", "B": "3 O (1 at 1.32, 1 at 1.40 and 1 at 1.41 Å)", "O1": "1 B at 1.32 Å, 1 Co at 2.15 Å (B–O–Co 120°) and 2 Ba at 2.74 and 2.87 Å", "O2": "2 B at 1.40 and 1.41 Å (124° apart) and 1 Ba at 2.90 Å"}, "shortest_distances_of_other_pairs_Å": {"Ba–Co": 3.5}, "lowest_mixture_of_other_formulas": [{"formula": "BaB2O4", "space_group": "P2_1/c", "share_of_atoms": 0.583, "formation_energy_eV_per_atom": -2.987, "structure_is_from": "our own calculations"}, {"formula": "Co4B6O13", "space_group": "I-43m", "share_of_atoms": 0.274, "formation_energy_eV_per_atom": -2.239, "structure_is_from": "the Materials Project"}, {"formula": "BaB4O7", "space_group": "Pnma", "share_of_atoms": 0.143, "formation_energy_eV_per_atom": -2.893, "structure_is_from": "the Materials Project"}], "energy_above_that_mixture_meV_per_atom": 6}, "measured": ["Measured at an unlisted temperature: a = 7.072 Å and c = 16.738 Å (Zeitschrift für Naturforschung B 51, 907, 1996; COD 7209489). The relaxed volume is 0.3% smaller. In the measured cell, the relaxed fractional coordinates put every atom within 0.02 Å of its measured place.", "Measured: volume 11.51 Å³/atom (diffraction)."], "structure": {"cell": {"a": 7.083, "c": 16.632}, "sites": [["Ba", "6c", 0, 0, 0.2105], ["Co", "3a", 0, 0, 0], ["B", "18f", 0.0551, 0.2238, 0.5888], ["O", "18f", 0.0031, 0.7644, 0.0802], ["O", "18f", 0.0522, 0.2149, 0.4107]], "relaxed_in": "r²SCAN+U (U = 2.3 eV on Co)", "before_relaxation": {"source": "a measured one from the Crystallography Open Database", "space_group": "R-3", "cell": {"a": 7.072, "c": 16.738}, "sites": [["Ba", "6c", 0, 0, 0.211], ["Co", "3a", 0, 0, 0], ["B", "18f", 0.0542, 0.2241, 0.5883], ["O", "18f", 0.0011, 0.7632, 0.0801], ["O", "18f", 0.0515, 0.2156, 0.4108]]}}, "notes_on_the_results": {"notes": ["Another state ties with parallel spins, which are shown by convention.", "The lowest orders that were compared lie within 1 meV per magnetic atom of each other, so in this method the crystal would order only below about 10 K, if at all, unless other pairs of spins couple more strongly.", "Through its 9 O, Ba shares a face with 1 Co, edges with 3 Ba and 3 B, and corners with 3 Co and 6 B. Through its 6 O, Co shares faces with 2 Ba, and corners with 6 Ba and 6 B. Through its 3 O, B shares an edge with 1 Ba, and corners with 2 Ba, 1 Co and 2 B (B–O–B 124°).", "The BaB₂O₄ in the mixture lies 8 meV per atom below a measured form, which is in space group R3c (COD 2015570).", "The magnetic order is undecided, since the lowest states are too close to rank with confidence.", "Occupations of the d shells' natural orbitals, out of 1 for each spin, with U = 2.3 eV on Co: Co, majority 1.00 × 3, 0.99 × 2 and minority 1.00, 0.99, 0.10 × 2, 0.02.", "The electrons with a U may settle in several states, and this is the lowest that a search found in this cell. The orbitals with a U have less symmetry than the starting structure, and the atoms were free to follow.", "The band gap is direct, at Γ. Both edges of the gap belong to the minority spin. The conduction bands are as low at a point near k = (0.11, 0.1, 0.63), to within 0.01 eV. Here k is in the reciprocal axes of the conventional cell."]}, "run_times": {"relaxation_and_ground_state": ["r²SCAN+U single point (21 atoms, 50 k-points, spin-polarised): 25 s on 4 vCPUs (AMD EPYC).", "r²SCAN+U search for the lowest filling of the orbitals, 3 runs (21 atoms, spin-polarised, light settings): from 15 s to 2.9 min (both of those: 12 k-points) on 4 vCPUs (AMD EPYC), summing to 4.9 min.", "r²SCAN+U single point, 8 runs (21 atoms): from 12 s (48 k-points, light settings) to 72 s (50 k-points, spin-polarised) on 4 vCPUs, summing to 5.0 min.", "r²SCAN+U single point, 9 runs (spin-polarised): from 9 s (21 atoms, 48 k-points, light settings) to 40 s (42 atoms, 96 k-points) on 16 vCPUs (AMD EPYC), summing to 2.2 min.", "r²SCAN+U relaxation, 5 runs (21 atoms, spin-polarised): from 19 s (48 k-points, 6 steps) to 39 s (192 k-points, 2 steps) on 16 vCPUs (AMD EPYC), summing to 2.5 min.", "r²SCAN+U single point with band energies, 2 runs (21 atoms, 192 k-points, spin-polarised): 25 s (bands at 31 k-points) and 43 s (bands at 113 k-points) on 16 vCPUs (AMD EPYC).", "Together these used 2.2 vCPU-hours."]}}